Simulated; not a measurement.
{"formula": "HfNb2Zn", "space_group": "P4/mmm", "property": "relaxed structure and formation energy", "method": {"name": "r²SCAN", "program": "dft", "known_error": "On alloys and other crystals with few anions or none in our tests, it missed measured formation enthalpies by 0.05 eV per atom and volumes by 1.5% on average. Its competing phases and elements may have used any of our builds. Put on one zero, their energies agreed within 0.13 meV per atom in nine of ten, but about one magnetic run in fifty ended in another state."}, "notes": ["A learned potential took the relaxation's first steps, and DFT finished it. No distortion of lower symmetry was looked for, except any that an order of spins or orbitals brings, so the crystal may be unstable against one.", "The values with spin–orbit coupling rest on a further run, with no atom moved. All the others leave it out.", "The hull is built from a list of measured and predicted phases of these elements, in the same method. Most of those were relaxed by a learned potential and then loosely by DFT, which in a few left the potential's cell as it was.", "In our tests the cohesive energies of 22 transition metals missed by 0.4 eV per atom on average, and a compound carries its elements' errors in proportion.", "The states at the Fermi level are averaged over about 0.1 eV.", "The formation energy is relative to hcp Hf, bcc Nb and hcp Zn.", "Our list of phases has no other structure of this formula, so none was compared."], "caution": "Some of these results are doubtful; see the notes after them.", "values": {"formation_energy_eV_per_atom": -0.042, "energy_above_hull_meV_per_atom": 81, "cohesive_energy_eV_per_atom": 5.22, "band_gap_eV": 0.0, "states_at_fermi_level_per_eV_per_atom": 0.73, "unenhanced_sommerfeld_coefficient_mJ_per_K2_per_mol_of_atoms": 1.71, "density_g_per_cm3": 9.98, "volume_Å3_per_atom": 17.88, "magnetic_order": "none", "formation_energy_with_spin_orbit_eV_per_atom": -0.045, "band_gap_with_spin_orbit_eV": 0.0, "states_at_fermi_level_with_spin_orbit_per_eV_per_atom": 0.72, "dimensions_of_bonding": 3, "is_polar": false, "nearest_neighbours_Å": {"Hf–Zn": 2.81, "Nb–Nb": 2.81}, "neighbours": {"Hf": "4 Zn at 2.81 Å and 8 Nb at 3.01 Å [cuboctahedron]", "Nb": "4 Nb at 2.81 Å, 4 Hf at 3.01 Å and 4 Zn at 3.01 Å [cuboctahedron]", "Zn": "4 Hf at 2.81 Å and 8 Nb at 3.01 Å [cuboctahedron]"}, "shortest_distances_of_other_pairs_Å": {"Hf–Hf": 3.98, "Zn–Zn": 3.98}, "lowest_mixture_of_other_formulas": [{"formula": "Nb", "share_of_atoms": 0.393}, {"formula": "Hf2Zn", "space_group": "I4/mmm", "share_of_atoms": 0.375, "formation_energy_eV_per_atom": -0.202, "structure_is_from": "the Materials Project"}, {"formula": "Nb6Zn7", "space_group": "R-3m", "share_of_atoms": 0.232, "formation_energy_eV_per_atom": -0.204, "structure_is_from": "the Materials Project"}], "energy_above_that_mixture_meV_per_atom": 81}, "structure": {"cell": {"a": 3.976, "c": 4.524}, "sites": [["Hf", "1a", 0, 0, 0], ["Nb", "2e", 0, 0.5, 0.5], ["Zn", "1c", 0.5, 0.5, 0]], "relaxed_in": "r²SCAN", "before_relaxation": {"source": "a calculated one from the Alexandria database", "space_group": "P4/mmm", "cell": {"a": 4.008, "c": 4.534}, "sites": [["Hf", "1a", 0, 0, 0], ["Nb", "2e", 0, 0.5, 0.5], ["Zn", "1c", 0.5, 0.5, 0]]}}, "notes_on_the_results": {"notes": ["In a separate calculation of its elastic constants at 0 K, a strain lowered the structure's energy, so it came out mechanically unstable. These values are for it undistorted.", "No lower state came from starting with parallel or opposed spins."]}, "run_times": {"relaxation_and_ground_state": ["The learned potential PET-MAD, first guess at the structure, which DFT may not use (4 atoms): 17 s on 4 vCPUs (AMD EPYC).", "r²SCAN single point, 12 runs: from 7 s (4 atoms, 128 k-points, spin-polarised) to 45 s (8 atoms, 250 k-points, spin-polarised, light settings) on 4 vCPUs (Intel Xeon), summing to 3.1 min.", "r²SCAN relaxation (4 atoms, 500 k-points, 5 steps): 8 s on 4 vCPUs (Intel Xeon).", "r²SCAN relaxation (4 atoms, 2,880 k-points, 4 steps): 14 s on 16 vCPUs (Intel Xeon).", "r²SCAN single point with band energies (4 atoms, 588 k-points, bands at 273 k-points): 12 s on 4 vCPUs (Intel Xeon).", "r²SCAN single point with density of states (4 atoms, 2,000 k-points): 14 s on 4 vCPUs (Intel Xeon).", "r²SCAN+SOC single point with density of states (4 atoms, 2,000 k-points): 16 s on 16 vCPUs (Intel Xeon).", "Together these used 24 vCPU-minutes."]}}